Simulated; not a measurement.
{"formula": "RbF", "space_group": "Fm-3m", "property": "the electronic and static permittivities, Born charges and optical vibrations at Γ", "method": {"name": "the dielectric response, starting from the crystal as relaxed in r²SCAN+rVV10", "program": "our DFT code", "run_in": "r²SCAN+rVV10", "as_run": ["Our DFT code calculated the response to a field by perturbation theory in r²SCAN, and the vibrations at Γ from displacements in r²SCAN+rVV10, for the relaxed crystal."], "by_quantity": ["birefringence: r²SCAN, of the electrons alone, at long wavelengths; in size", "electronic permittivity: r²SCAN", "refractive index: r²SCAN, of the electrons alone, at long wavelengths"], "in_general": "Perturbation theory gives the electronic permittivity and, except in most magnets, the Born charges. Where it can't take the ground state's functional, another stands in. Harmonic vibrations give the ions' part. Against measurements, r²SCAN's electronic permittivity was typically 5% off (HSE06's 2%), at worst 31% high or 66% low, and the top frequency 3%. Across 120 crystals, r²SCAN's static permittivity was typically 4% off below 20, and 21% above. Our DFT code gives the electrons' response and force constants. A repeat uses VASP. Our own scripts take slopes where runs give only forces or Berry phases, impose symmetry and sum rules, find the modes, and apply Gonze and Lee's formulas."}, "notes": ["Our DFT code calculated the response to a field by perturbation theory in r²SCAN, and the vibrations at Γ from displacements in r²SCAN+rVV10, for the relaxed crystal."], "values": {"electronic_permittivity": "2.06 (in r²SCAN)", "static_permittivity": 5.7, "refractive_index": "1.435 (in r²SCAN)", "birefringence": "0 (in r²SCAN)", "lowest_optical_vibration_at_Γ_in_cm⁻¹": 168, "highest_vibration_at_Γ_without_the_longitudinal_shift_in_cm⁻¹": 168, "highest_vibration_at_Γ_with_the_longitudinal_shift_in_cm⁻¹": 281}, "structure": {"cell": {"a": 5.588}, "sites": [["Rb", "4a", 0, 0, 0], ["F", "4b", 0.5, 0.5, 0.5]], "relaxed_in": "r²SCAN+rVV10", "starting_structure": "a measured one from the Crystallography Open Database"}, "notes_on_the_results": {"notes": ["Electronic permittivity ε∞, with the ions held: 2.06. Well below the gap and above the vibrations, the mean gives a refractive index of 1.435.", "Born charges in e, as means over directions: Rb +1.20, F −1.20.", "Static permittivity, with the ions free and the cell held: 5.75. The ions' part comes from the vibration at 168 cm⁻¹, whose kinetic energy is 82% F and 18% Rb.", "Optical vibrations at Γ, without the longitudinal shift, in cm⁻¹: 168* (×3). Those marked * are infrared-active. With the field that a long polar wave brings, the highest frequency in any direction is 281 cm⁻¹."]}, "run_times": {"this_calculation": ["Our DFT code, r²SCAN+rVV10 finite-difference Γ-point phonons with their ground state (2 atoms, 6×6×6 k-mesh): 22 s on 4 vCPUs (Intel Xeon).", "Our DFT code, r²SCAN DFPT permittivity and Born charges with their ground state (2 atoms, 6×6×6 k-mesh): 2 s on 4 vCPUs (Intel Xeon).", "Together these used 96 vCPU-seconds."]}}